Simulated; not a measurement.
{"formula": "Mg2Ag5Ga5", "space_group": "C2/m", "property": "plasma frequency and Fermi velocity", "method": {"name": "r²SCAN", "program": "The DFT code and BoltzTraP2 26.3.1", "known_error": "In our tests on 28 metals, its plasma frequencies missed the measured ones by 13% in the median and were mostly too high, most of all in the magnets Fe and FeSn, at 1.7 and 2.6 times the measured."}, "notes": ["BoltzTraP2 interpolated the bands from 5408 irreducible k-points. The sums over the Fermi surface are at 300 K, without spin–orbit coupling. The plasma frequency is Drude's, unscreened. All electrons are taken to have one mean free path λ, which isn't calculated. Correlations that make electrons heavier are left out."], "structure": {"cell": {"a": 12.198, "b": 4.112, "c": 9.18, "beta": 115.73}, "sites": [["Mg", "4i", 0.0808, 0, 0.7472], ["Ag", "2a", 0, 0, 0], ["Ag", "4i", 0.1659, 0, 0.5007], ["Ag", "4i", 0.2511, 0, 0.2419], ["Ga", "2d", 0, 0.5, 0.5], ["Ga", "4i", 0.3396, 0, 0.0036], ["Ga", "4i", 0.4076, 0, 0.745]], "relaxed_in": "r²SCAN", "starting_structure": "a calculated one from the Alexandria database"}, "values": {"plasma_frequency_eV": 6.77, "rms_fermi_velocity_1e5_m_per_s": 9.71, "resistivity_times_mean_free_path_1e-16_ohm_m2": 11.1, "lowest_plasma_frequency_eV": 6.14, "highest_plasma_frequency_eV": 7.25, "resistivity_times_mean_free_path_along_best_axis_1e-16_ohm_m2": 10.3, "resistivity_times_mean_free_path_along_worst_axis_1e-16_ohm_m2": 12.6}, "ground_state": {"method": "r²SCAN", "program": "dft", "energy_above_hull_meV_per_atom": 60, "magnetic_order": "none"}, "notes_on_the_results": {"notes": ["The plasma frequency is 7.25 eV along b, 6.85 at 9° from a and 6.14 at 9° from the normal to the ab plane, with a root mean square of 6.77. On their own k-mesh, these sums have 0.32 states per eV and atom at the Fermi level.", "The resistivity times λ is 10.3 × 10⁻¹⁶ Ω m² along b, 10.6 at 8° from a and 12.6 at 8° from the normal to the ab plane, with a harmonic mean of 11.1."]}, "run_times": {"this_property": ["r²SCAN single point with band energies, 14 runs (12 atoms, 240 k-points): from 9 s (bands at 111 k-points) to 72 s (bands at 1,082 k-points) on 16 vCPUs, summing to 7.5 min.", "BoltzTraP2, band interpolation and Boltzmann transport, 4 runs (12 atoms): from 12 s (6 bands, 111 irreducible k-points) to 37 s (7 bands, 1,909 irreducible k-points) on 4 vCPUs (AMD EPYC), summing to 95 s.", "BoltzTraP2, band interpolation and Boltzmann transport (12 atoms, 8 bands, 5,408 irreducible k-points): 87 s on 32 vCPUs (AMD EPYC).", "Together these used 2.9 vCPU-hours."]}}